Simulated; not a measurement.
{"formula": "FePd5Cu6", "space_group": "Immm", "property": "plasma frequency and Fermi velocity", "method": {"name": "r²SCAN", "program": "The DFT code and BoltzTraP2 26.3.1", "known_error": "In our tests on 28 metals, its plasma frequencies missed the measured ones by 13% in the median and were mostly too high, most of all in the magnets Fe and FeSn, at 1.7 and 2.6 times the measured."}, "notes": ["BoltzTraP2 interpolated the bands from 4246 irreducible k-points. The sums over the Fermi surface are at 300 K, without spin–orbit coupling. The plasma frequency is Drude's, unscreened. All electrons are taken to have one mean free path λ, which isn't calculated. Correlations that make electrons heavier are left out.", "These are the figures of the magnetic order that is given, and can change much with that order.", "The remaining notes are on the crystal's structure and ground state.", "r²SCAN puts the magnetic metals Cr, Fe and Co too low in energy beside many of their compounds, so one that has been made can seem unstable, most of all where that element is among its competing phases.", "r²SCAN can give a metal moments that are too large, or that the real one lacks, and can choose the wrong order."], "structure": {"cell": {"a": 3.84, "b": 7.092, "c": 11.554}, "sites": [["Fe", "2a", 0, 0, 0], ["Pd", "2d", 0.5, 0, 0.5], ["Pd", "4i", 0, 0, 0.3293], ["Pd", "4j", 0.5, 0, 0.1555], ["Cu", "4h", 0, 0.2428, 0.5], ["Cu", "8l", 0, 0.252, 0.1664]], "relaxed_in": "r²SCAN", "starting_structure": "a calculated one from the Alexandria database"}, "values": {"plasma_frequency_eV": 4.91, "rms_fermi_velocity_1e5_m_per_s": 4.9, "resistivity_times_mean_free_path_1e-16_ohm_m2": 12.2, "lowest_plasma_frequency_eV": 4.6, "highest_plasma_frequency_eV": 5.15, "resistivity_times_mean_free_path_along_best_axis_1e-16_ohm_m2": 10.6, "resistivity_times_mean_free_path_along_worst_axis_1e-16_ohm_m2": 14.3, "spin_polarisation_of_current_percent": 53}, "ground_state": {"method": "r²SCAN", "program": "dft", "energy_above_hull_meV_per_atom": 62, "magnetic_order": "ferromagnetic"}, "notes_on_the_results": {"notes": ["The plasma frequency is 5.15 eV along a, 4.96 along b and 4.60 along c, with a root mean square of 4.91.", "The resistivity times λ is 10.6 × 10⁻¹⁶ Ω m² along a, 12.3 along b and 14.3 along c, with a harmonic mean of 12.2.", "The mean plasma frequency is 4.29 eV for the majority spin and 2.38 eV for the minority spin, which add in squares. In these sums the two spins have 0.14 and 0.37 states per eV and atom, with root-mean-square velocities of 8.16 and 2.79 × 10⁵ m/s. With one relaxation time, the current's spin polarisation is 53%, in favour of the majority spin."]}, "run_times": {"this_property": ["r²SCAN single point with band energies, 26 runs (12 atoms, 768 k-points, spin-polarised): from 31 s (bands at 327 k-points) to 4.7 min (bands at 320 k-points) on 16 vCPUs, summing to 29 min.", "BoltzTraP2, band interpolation and Boltzmann transport, 4 runs (12 atoms, 15 bands): from 25 s (98 irreducible k-points) to 36 s (1,513 irreducible k-points) on 4 vCPUs (AMD EPYC), summing to 1.9 min.", "BoltzTraP2, band interpolation and Boltzmann transport (12 atoms, 15 bands, 4,246 irreducible k-points): 79 s on 32 vCPUs (AMD EPYC).", "Together these used 8.6 vCPU-hours."]}}